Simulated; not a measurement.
{"formula": "CaTiSiO5", "space_group": "C2/c", "property": "point defect", "of": {"defect": "La on Ca's site"}, "method": {"name": "HSE06 supercell at one k-point, with the atoms held where r²SCAN left them after a search in PBEsol, and corrected for its size", "program": "VASP 6.6.1, with our DFT code for the band gap and the permittivities, and pydefect 0.10.1 for the correction"}, "notes": ["Charges from +1 to −1 were calculated, in a supercell of 80 atoms whose images lie 9.9 Å apart. There, at one mean-value k-point, away from Γ, VASP relaxed ten defect structures with PBEsol, and then, with r²SCAN, the best at each charge that the defect held. A relaxation stops, often at its first step in the second functional, once it is predicted to gain under 4 meV more in the first or 8 meV in the second, and that gain is counted. One that runs out of steps may have up to 50 meV left. The size correction (after Kumagai and Oba) uses a static permittivity of 13 to 191 by axis.", "Only the nearest neighbours are listed, so longer bonds may be left out.", "In such a compound of Ti, HSE06's gap may be too wide as well as too narrow, and the levels' depths err with it.", "The remaining notes are on the crystal's structure and ground state.", "A measured crystal that otherwise matches it is reported with a distortion to a lower symmetry, which the calculated one lacks.", "In a wide-gap oxide of Ti, V, Nb, Ta, Mo or W, the gap in r²SCAN is typically 0 to 15% below the measured edge of absorption, by our tests."], "caution": "Some of these results are doubtful; see the notes after them.", "structure": {"cell": {"a": 6.574, "b": 8.697, "c": 7.038, "beta": 113.81}, "sites": [["Ca", "4e", 0, 0.3296, 0.25], ["Ti", "4a", 0, 0, 0], ["Si", "4e", 0, 0.681, 0.25], ["O", "4e", 0, 0.0702, 0.25], ["O", "8f", 0.1013, 0.2125, 0.6169], ["O", "8f", 0.1853, 0.4352, 0.9102]], "relaxed_in": "r²SCAN", "starting_structure": "a calculated one from the Materials Project"}, "values": {"host_band_gap_eV": 4.69, "stable_charges": [1, 0], "further_charges_may_be_stable": true, "transition_levels": [{"charges": "+1/0", "above_valence_band_eV": 4.13, "below_conduction_band_eV": 0.56}]}, "ground_state": {"method": "r²SCAN", "program": "our DFT code", "energy_above_hull_meV_per_atom": 0, "magnetic_order": "none"}, "notes_on_the_results": {"notes": ["VASP then ran HSE06 on two of the defect's structures and on the perfect cell, with the atoms held. Those are the states that were stable in r²SCAN or might become so, with any other spin that lay lowest in PBEsol but that neither of the two could hold, and the hybrid hasn't tested any other charge. The valence-band top is the perfect cell's highest level, moved by r²SCAN's step from its k-point to the true top, and the gap of 4.7 eV is HSE06's by our DFT code.", "As the Fermi level rises through the gap, the defect's charge goes from +1 to 0. (+1/0) lies 4.13 eV above the valence-band top and 0.56 eV below the conduction-band bottom. No negative state was found to be stable in the gap (but no starting structure put a second electron into the first one's distortion).", "Counting from the valence-band top, the study from r²SCAN's energies, in the same gap, has (+1/0) at 3.93 eV. That study's energy at a charge of 0 isn't plain r²SCAN's, whose self-interaction tends to spread a carrier. The trapped electron's energy is taken from its orbital, as calculated in the same structure without that carrier.", "At a charge of +1, it has 7 O at 2.31 to 2.61 Å, where Ca had 7 O at 2.26 to 2.60 Å. At a charge of 0, with one unpaired electron and 92% of the atoms' spin on one Ti, it has 7 O at 2.31 to 2.65 Å, where Ca had 7 O at 2.26 to 2.60 Å.", "With self-interaction taken out, the study in r²SCAN traps an electron 0.75 eV from the conduction-band bottom, at a charge of 0. Methods can differ by half an eV or more on such a carrier, even on one structure.", "Where La has a partly filled d or f shell, its levels are less sure, since its structures and spins come from semilocal functionals, and a hybrid too can misplace such a shell. At a charge of −1 the extra electrons spread widely from each of the search's usual starting structures that settled in PBEsol, whose conduction band lies too low. A DX centre isn't ruled out."], "on_the_method": {"known_error": "Twenty donors' levels were 0.13 eV from measured ones on average, but the eight deeper than 0.1 eV were 0.3 off and the worst 1.2."}}, "run_times": {"this_property": ["Our DFT code, r²SCAN single point (16 atoms, 48 k-points): 8 s on 4 vCPUs (AMD EPYC).", "Our DFT code, HSE06 single point with band energies (16 atoms, 30 k-points, bands at 5 k-points): 61 s on 16 vCPUs (AMD EPYC).", "Our DFT code, r²SCAN single point with band energies (16 atoms, 120 k-points, bands at 4 k-points): 12 s on 4 vCPUs (AMD EPYC).", "Our DFT code, r²SCAN DFPT Γ-point phonons, permittivity and Born charges with their ground state (16 atoms, 48 k-points, further k-points of its own for the field's response): 27 s on 16 vCPUs (AMD EPYC).", "Our DFT code, r²SCAN DFPT Γ-point phonons with their ground state (16 atoms, 245 k-points): 56 s on 16 vCPUs (AMD EPYC).", "pydefect, finite-size charge corrections, 17 runs: 3 to 5 s each on 4 vCPUs (AMD EPYC), summing to 72 s.", "Its runs, timed or not, include those on the perfect crystal, and the semilocal search for the defect's structures."]}}